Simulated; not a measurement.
{"material": "amorphous SiO₂/largely crystalline HfO₂ with an oxide layer of Pa", "family": "dipole layers between amorphous silica and largely crystalline hafnia", "design": {"dopant": "Pa", "codopant": null, "share": 50}, "added_cations_1e14_per_cm2": {"Pa": 7.26}, "method": "Learned potentials made this structure. NEP89 quenched the two films, and PET-MAD relaxed them, and then, with every mass set to 25 u, melted the middle of the stack at 5000 K, held it at 3200 K for 4.5 ps, cooled it to 1400 K in 9 ps and then to 100 K, and relaxed it. r²SCAN at 500 eV (PAW, Γ point, dipole correction) then relaxed it for up to 12 steps, towards 0.12 eV/Å. Atoms tagged 0 stayed where the potentials put them, and those tagged 2 moved as one body. The undoped stacks' and crystalline oxides' values were calculated beforehand in the DFT code, with the same PAW files. A threshold shift is the vacuum step of a blank, which is the same stack with a layer of HfO₂, less this stack's.", "check_against_measurements": "This method missed its check: for six elements, differences between mean shifts were 0.32 V off, where 0.25 was allowed and predicting no change gives 0.44. That supports a large change's direction, and not its size. The other quantities are unchecked. No measured shift was compared for Pa.", "limits": "There is no silicon channel, gate metal or fixed charge, and the layer was put at the interface by hand. The potentials have no explicit long-range electrostatics. PET-MAD's energies favour large dipoles more than r²SCAN's do, so it probably exaggerates differences between layers. The slab's free faces can set its gap. The melt's height is fixed by an assumed volume for each oxide, which the added thickness mostly repeats.", "note": "This is one small glass. Its step scatters from glass to glass by 0.6 to 1.2 V, depending on the layer, so only the mean of many is a prediction. A state's shares are as the DFT code divides it among the atoms, and another division would give other shares.", "zero_of_the_shifts": "The blank only adds HfO₂ to HfO₂, which should shift nothing, yet its vacuum step lies 0.26 ± 0.05 V from that of the stack with no layer, for an unknown cause. So the zero of these shifts is unsure by about that much, and those from the blank were mostly more negative than the measured ones.", "threshold_shift_of_all_cells_V": {"mean": -0.263, "standard_error": 0.056, "cells": 127, "mean_from_the_stack_with_no_layer": 0.001}, "r2SCAN": {"vacuum_step_hafnia_less_silica_eV": -0.193, "slab_gap_eV": 2.178, "highest_filled_state_shares": {"O": 0.92, "Si": 0.0, "Hf": 0.05, "Pa": 0.03}, "lowest_empty_state_shares": {"O": 0.09, "Si": 0.0, "Hf": 0.0, "Pa": 0.91}, "threshold_shift_V": -0.261, "largest_force_left_eV_per_angstrom": 1.01, "dopants": {"Pa": {"effective_coordination_number": 5.55, "oxygen_bond_angstrom": 2.189, "share_of_its_oxygens_on_Si": 0.42, "share_of_its_oxygens_on_Hf": 0.53}}, "Si_O_Si_bridges": 40, "oxygens_on_one_Si": 16, "O_O_bonds": 0}, "structure_from_the_learned_potentials": {"cell_angstrom": [10.5, 10.5, 30.0], "elements": "O O Si Si Si O O O Si O O Si O O Si O Si O Si Si O O O O O Si O Si O O O O Si O Si Si O O Si O O O O Si O O O O O O Si O O Si O O O O O O Si O Si O Si Si O O O Si Si O O O O O O O Hf O O Hf O Hf O Hf Hf O Hf O Hf Hf O O Hf O O O Hf O O O O O O Hf O O Hf O O Hf O O Hf O Hf O Hf O Hf Hf Hf O Hf O Hf O O O Hf O O O O O O O O O Hf O O Hf O O O O Pa O Pa O O O O O O Pa O O Pa O Pa Pa Pa O O O O O Pa O", "tags": "1110001110011001101110100001111000000010001001111010111100111110101110002211112111212211122112112221222112211121111121111221221112121211221111121111111111111111111111111111", "positions_angstrom": [[7.05, 8.901, 10.292], [1.584, 1.855, 10.485], [0.314, 8.025, 9.904], [5.177, 0.056, 6.903], [10.236, 8.836, 7.288], [8.065, 0.122, 8.602], [3.308, 8.616, 12.346], [3.37, 0.04, 10.283], [4.647, 2.001, 14.411], [1.141, 4.42, 7.682], [4.697, 5.555, 5.722], [1.559, 4.673, 13.179], [5.274, 9.295, 20.308], [2.021, 5.082, 5.317], [1.091, 3.98, 6.116], [1.377, 8.855, 10.776], [5.478, 7.496, 14.561], [6.965, 6.523, 6.865], [1.33, 1.837, 12.12], [4.603, 4.11, 9.376], [1.042, 6.639, 9.286], [5.476, 10.496, 8.466], [7.952, 6.73, 9.208], [4.266, 1.364, 6.504], [8.49, 2.088, 6.873], [3.159, 6.142, 5.848], [2.283, 10.496, 5.532], [6.745, 10.325, 9.527], [2.279, 5.968, 12.452], [4.046, 2.53, 9.327], [2.243, 7.727, 14.517], [9.384, 10.019, 6.493], [2.674, 8.983, 6.046], [4.204, 9.258, 6.623], [2.622, 1.268, 6.516], [8.585, 3.684, 6.529], [8.774, 4.814, 7.71], [2.877, 6.382, 7.435], [2.837, 1.414, 9.526], [6.706, 0.15, 6.296], [2.934, 7.616, 5.164], [1.292, 8.655, 6.877], [4.698, 8.904, 14.82], [8.154, 0.487, 7.024], [1.854, 2.555, 5.937], [9.654, 9.578, 14.1], [3.149, 4.863, 9.488], [10.386, 1.684, 12.782], [4.575, 6.674, 13.409], [9.471, 7.399, 7.096], [9.592, 4.788, 14.45], [7.084, 4.106, 5.938], [7.282, 6.522, 11.634], [6.581, 1.458, 12.221], [6.483, 0.892, 10.71], [1.824, 1.587, 17.572], [10.009, 3.853, 5.683], [5.543, 4.683, 8.086], [5.122, 8.651, 17.502], [9.535, 7.76, 10.898], [7.944, 7.555, 10.571], [9.994, 6.215, 15.228], [2.546, 9.723, 11.419], [2.164, 1.002, 8.076], [3.014, 7.206, 13.176], [2.068, 5.464, 8.498], [7.651, 0.691, 13.127], [5.335, 4.475, 10.777], [10.455, 4.872, 13.057], [8.352, 6.4, 7.728], [6.032, 5.204, 6.612], [10.206, 9.215, 8.869], [9.402, 3.326, 23.191], [1.896, 10.186, 22.573], [10.496, 8.537, 20.776], [7.59, 9.817, 18.434], [2.896, 8.249, 21.066], [7.386, 6.835, 19.409], [3.338, 8.586, 23.021], [6.949, 7.735, 13.997], [7.671, 4.448, 21.071], [6.073, 10.42, 17.134], [9.98, 8.67, 24.836], [5.871, 3.632, 21.848], [1.927, 1.591, 24.498], [3.108, 1.55, 22.835], [6.021, 7.42, 20.89], [5.076, 5.724, 21.934], [8.801, 8.508, 19.469], [4.156, 3.368, 22.987], [8.713, 1.407, 22.987], [0.702, 10.471, 20.937], [9.953, 10.339, 19.221], [6.837, 4.742, 23.732], [6.034, 0.047, 21.836], [2.49, 5.207, 20.916], [9.793, 7.02, 22.95], [7.239, 7.733, 24.763], [5.964, 6.606, 23.811], [2.964, 5.48, 17.11], [9.907, 10.161, 22.696], [1.531, 3.542, 22.698], [2.007, 8.638, 24.651], [6.808, 2.132, 22.758], [9.969, 6.705, 19.093], [0.653, 6.912, 24.411], [1.75, 6.802, 22.713], [2.203, 3.581, 19.082], [3.633, 5.147, 19.063], [4.049, 3.026, 17.387], [1.919, 5.017, 24.721], [3.729, 1.999, 19.344], [10.206, 1.708, 21.3], [7.617, 10.052, 15.784], [8.792, 5.036, 19.487], [4.686, 6.947, 19.36], [8.746, 5.23, 22.952], [7.913, 4.077, 17.926], [0.916, 3.416, 20.693], [6.515, 1.755, 17.957], [1.109, 6.877, 20.682], [3.05, 5.163, 23.012], [0.538, 3.374, 24.392], [10.33, 8.541, 16.964], [8.409, 8.529, 23.358], [9.922, 1.409, 24.679], [3.644, 8.921, 19.092], [10.275, 5.159, 21.14], [2.128, 7.051, 18.903], [7.406, 10.323, 23.355], [6.084, 6.922, 17.656], [9.943, 5.2, 24.732], [9.891, 3.308, 19.332], [5.423, 8.378, 22.574], [7.452, 6.823, 22.362], [7.738, 8.885, 21.12], [3.968, 6.753, 24.073], [4.334, 0.01, 23.259], [3.049, 1.857, 14.721], [7.587, 1.098, 20.636], [0.786, 10.346, 17.55], [4.768, 1.498, 21.141], [0.522, 4.82, 17.245], [0.714, 10.259, 24.285], [2.014, 3.26, 12.526], [4.756, 3.691, 20.012], [2.451, 9.071, 16.956], [1.062, 0.185, 15.424], [2.022, 3.35, 16.487], [7.51, 2.401, 15.449], [2.853, 9.935, 14.981], [10.022, 3.364, 15.136], [5.531, 6.441, 15.77], [5.49, 5.035, 17.949], [5.17, 1.005, 15.606], [5.181, 3.549, 14.501], [7.972, 4.896, 14.117], [6.383, 4.908, 12.632], [4.313, 0.327, 18.416], [5.094, 1.417, 12.941], [8.517, 1.522, 18.878], [1.913, 10.031, 19.311], [9.127, 1.213, 14.583], [6.277, 3.545, 16.637], [8.699, 8.237, 15.256], [2.108, 0.37, 12.534], [9.606, 1.156, 17.064], [2.019, 4.677, 14.747], [7.076, 3.018, 12.181], [7.88, 7.299, 16.894], [1.16, 6.711, 16.889], [2.236, 1.695, 20.885]]}, "structure_after_r2SCAN": {"cell_angstrom": [10.5, 10.5, 30.0], "elements": "O O Si Si Si O O O Si O O Si O O Si O Si O Si Si O O O O O Si O Si O O O O Si O Si Si O O Si O O O O Si O O O O O O Si O O Si O O O O O O Si O Si O Si Si O O O Si Si O O O O O O O Hf O O Hf O Hf O Hf Hf O Hf O Hf Hf O O Hf O O O Hf O O O O O O Hf O O Hf O O Hf O O Hf O Hf O Hf O Hf Hf Hf O Hf O Hf O O O Hf O O O O O O O O O Hf O O Hf O O O O Pa O Pa O O O O O O Pa O O Pa O Pa Pa Pa O O O O O Pa O", "tags": "1110001110011001101110100001111000000010001001111010111100111110101110002211112111212211122112112221222112211121111121111221221112121211221111121111111111111111111111111111", "positions_angstrom": [[7.024, 8.912, 10.251], [1.676, 1.97, 10.394], [0.344, 8.046, 9.905], [5.177, 0.056, 6.903], [10.236, 8.836, 7.288], [8.065, 0.122, 8.602], [3.467, 8.738, 12.237], [3.433, 0.084, 10.186], [5.078, 2.159, 14.318], [1.141, 4.42, 7.682], [4.697, 5.555, 5.722], [1.983, 4.788, 13.066], [5.625, 9.623, 20.13], [2.021, 5.082, 5.317], [1.091, 3.98, 6.116], [1.429, 8.891, 10.753], [5.966, 8.144, 14.215], [6.965, 6.523, 6.865], [1.525, 2.001, 12.016], [4.62, 4.133, 9.366], [1.056, 6.649, 9.294], [5.476, 10.496, 8.466], [8.005, 6.753, 9.214], [4.266, 1.364, 6.504], [8.49, 2.088, 6.873], [3.159, 6.142, 5.848], [2.283, 10.496, 5.532], [6.757, 10.343, 9.512], [2.838, 6.027, 12.389], [4.121, 2.547, 9.257], [2.572, 7.817, 14.453], [9.384, 10.019, 6.493], [2.674, 8.983, 6.046], [4.204, 9.258, 6.623], [2.622, 1.268, 6.516], [8.585, 3.684, 6.529], [8.774, 4.814, 7.71], [2.877, 6.382, 7.435], [2.907, 1.463, 9.458], [6.706, 0.15, 6.296], [2.934, 7.616, 5.164], [1.292, 8.655, 6.877], [4.941, 9.375, 14.579], [8.154, 0.487, 7.024], [1.854, 2.555, 5.937], [10.11, 9.787, 14.163], [3.15, 4.853, 9.479], [10.621, 1.957, 12.729], [5.007, 7.031, 13.372], [9.471, 7.399, 7.096], [9.911, 5.076, 14.22], [7.084, 4.106, 5.938], [7.276, 6.625, 11.606], [6.952, 1.567, 12.14], [6.666, 0.932, 10.686], [2.23, 1.886, 17.7], [10.009, 3.853, 5.683], [5.543, 4.683, 8.086], [5.558, 8.981, 17.336], [9.563, 7.815, 10.906], [7.979, 7.628, 10.549], [10.163, 6.481, 15.102], [2.623, 9.774, 11.317], [2.164, 1.002, 8.076], [3.395, 7.343, 13.134], [2.068, 5.464, 8.498], [8.11, 0.999, 13.078], [5.369, 4.505, 10.75], [10.918, 5.201, 12.914], [8.352, 6.4, 7.728], [6.032, 5.204, 6.612], [10.206, 9.215, 8.869], [9.77, 3.639, 22.993], [2.264, 10.499, 22.374], [10.832, 8.79, 20.527], [7.939, 10.354, 18.405], [3.286, 8.53, 20.869], [7.778, 7.064, 19.306], [3.706, 8.9, 22.823], [7.322, 8.619, 13.498], [8.072, 4.707, 20.878], [6.444, 10.804, 17.113], [10.348, 8.983, 24.638], [6.255, 3.939, 21.684], [2.294, 1.904, 24.299], [3.475, 1.863, 22.636], [6.399, 7.729, 20.726], [5.463, 6.04, 21.747], [9.139, 8.802, 19.163], [4.524, 3.681, 22.789], [9.081, 1.72, 22.789], [1.06, 10.724, 20.744], [10.317, 10.629, 19.031], [7.205, 5.055, 23.534], [6.4, 0.363, 21.671], [2.892, 5.535, 20.714], [10.16, 7.333, 22.752], [7.607, 8.046, 24.564], [6.332, 6.919, 23.613], [3.136, 5.688, 16.899], [10.275, 10.474, 22.498], [1.899, 3.855, 22.5], [2.375, 8.951, 24.453], [7.17, 2.469, 22.648], [10.424, 6.979, 18.75], [1.021, 7.226, 24.213], [2.118, 7.115, 22.514], [2.559, 3.968, 18.881], [4.019, 5.498, 18.809], [4.381, 3.315, 17.211], [2.287, 5.33, 24.522], [4.1, 2.336, 19.174], [10.589, 2.011, 21.011], [8.049, 10.398, 15.707], [9.167, 5.392, 19.296], [5.124, 7.261, 19.146], [9.114, 5.543, 22.754], [8.17, 4.644, 17.711], [1.285, 3.744, 20.497], [6.929, 2.173, 17.972], [1.542, 7.198, 20.484], [3.418, 5.476, 22.814], [0.906, 3.688, 24.194], [10.842, 8.845, 16.672], [8.777, 8.842, 23.159], [10.29, 1.722, 24.481], [4.043, 9.219, 18.915], [10.674, 5.514, 20.922], [2.562, 7.384, 18.667], [7.774, 10.636, 23.157], [6.578, 7.298, 17.511], [10.311, 5.513, 24.534], [10.24, 3.661, 19.137], [5.791, 8.691, 22.376], [7.824, 7.137, 22.176], [8.093, 9.157, 20.854], [4.336, 7.066, 23.874], [4.702, 0.323, 23.061], [3.528, 1.812, 14.622], [8.058, 1.356, 20.656], [1.162, 10.714, 17.4], [5.184, 1.87, 20.953], [0.774, 5.0, 17.027], [1.082, 10.572, 24.087], [2.354, 3.356, 12.386], [5.169, 4.071, 19.74], [2.885, 9.608, 16.685], [1.31, 0.791, 15.364], [2.319, 3.594, 16.457], [7.989, 2.857, 15.343], [2.919, 10.14, 14.698], [10.366, 3.662, 14.896], [6.56, 7.208, 15.455], [5.67, 5.506, 17.42], [5.823, 1.582, 15.634], [5.488, 3.765, 14.259], [8.328, 5.151, 13.746], [6.535, 4.942, 12.528], [4.713, 0.657, 18.274], [5.503, 1.492, 12.906], [8.94, 1.854, 18.886], [2.285, 10.25, 19.149], [9.518, 1.527, 14.621], [6.599, 3.773, 16.54], [8.906, 8.539, 15.114], [2.219, 0.471, 12.413], [9.986, 1.537, 16.995], [2.442, 4.708, 14.61], [7.328, 3.156, 11.946], [8.449, 8.105, 17.219], [1.345, 6.934, 16.812], [2.626, 2.023, 20.686]]}, "run_times": ["melt and quench of 2 cells with the learned potential PET-MAD, 64 runs (172 atoms): 2,159 to 5,336 s each on 4 vCPUs (AMD EPYC, Intel Xeon).", "r²SCAN relaxation, 128 runs (172 atoms): 265 to 5,356 s each on 16 vCPUs (AMD EPYC, Intel Xeon).", "HSE06 single point, 4 runs (172 atoms): 489 to 1,378 s each on 16 vCPUs (AMD EPYC, Intel Xeon)."]}